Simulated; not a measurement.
{"formula": "Sr2Au4GaAl3", "space_group": "P-4m2", "property": "electric field gradients and quadrupole couplings", "method": {"name": "r²SCAN", "program": "dft", "known_error": "In our tests on 74 crystals, 83 quadrupole couplings of various elements lay typically 10% from the measured ones, and within 25% four times in five, though small ones can be far off."}, "notes": ["Spin–orbit coupling is left out, which can move the gradients at and beside Au. In our tests it moved some heavy elements' by next to nothing, and Bi's in Bi₂Se₃ by over half."], "caution": "Some of these results are doubtful; see the notes after them.", "structure": {"cell": {"a": 4.492, "c": 10.533}, "sites": [["Sr", "2g", 0, 0.5, 0.2514], ["Au", "1a", 0, 0, 0], ["Au", "1b", 0.5, 0.5, 0], ["Au", "2g", 0, 0.5, 0.6314], ["Ga", "1c", 0.5, 0.5, 0.5], ["Al", "1d", 0, 0, 0.5], ["Al", "2g", 0, 0.5, 0.8762]], "relaxed_in": "r²SCAN", "starting_structure": "a calculated one from the Alexandria database"}, "values": {"sites": null}, "ground_state": {"method": "r²SCAN", "program": "dft", "energy_above_hull_meV_per_atom": 14, "magnetic_order": "none"}, "notes_on_the_results": {"notes": ["The gradients are for atoms at rest. Vzz is the tensor's principal value of largest size, in 10²¹ V/m², and η its asymmetry. C_Q is the size of eQVzz/h, for ¹⁹⁷Au, which has spin 3/2 and Q = +547 mb (Stone, IAEA, INDC(NDS)-0833, 2021). A site's number counts its element's sites in the structure's order. None is given as a value, since a gradient at Au didn't settle.", "At Au1, Vzz = +4.13 along c and η = 0, so ¹⁹⁷Au has C_Q = 54.7 MHz and its NQR line at 27.3 MHz. A coarser mesh of k-points changes it by 6%.", "At Au2, Vzz = +3.27 along c and η = 0, so ¹⁹⁷Au has C_Q = 43.2 MHz and its NQR line at 21.6 MHz. A coarser mesh of k-points changes it by 11%.", "The gradient at Au3 didn't settle, since its Vzz of about +0.44 changes by 0.35 on a coarser mesh of k-points.", "By Löwdin's projections, Au1's d orbitals hold 9.61 electrons, and dxy + dx²−y² − (dxz + dyz)/2 − dz² is 0.00, with z along the axis of Vzz; Au2's d orbitals hold 9.61 electrons, and dxy + dx²−y² − (dxz + dyz)/2 − dz² is 0.00, with z along the axis of Vzz. These counts move charge from anions to cations, so they compare only between sites with like neighbours, and to about 0.03 electron. A positive imbalance makes Vzz more positive, but uneven p orbitals, which aren't counted, often outweigh it.", "Vzz at other sites: Sr +1.98, Ga −1.60, Al1 −0.98, Al2 −0.28.", "At another element's site that isn't called unsure, a coarser mesh of k-points may change the gradient by up to a quarter, or by 0.04 × 10²¹ V/m² where it is small."]}, "run_times": {"this_property": ["r²SCAN single point with electric field gradients (10 atoms, 1,960 k-points, 800 eV cutoff): 73 s on 16 vCPUs (AMD EPYC).", "r²SCAN single point with electric field gradients (10 atoms, 864 k-points, 800 eV cutoff): 2.6 min on 4 vCPUs (AMD EPYC).", "r²SCAN single point (10 atoms, 432 k-points): 39 s on 4 vCPUs (AMD EPYC).", "Together these used 33 vCPU-minutes."]}}